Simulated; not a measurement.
{"formula": "Ca8Rh2In", "space_group": "C2", "property": "orbital make-up of the electronic states", "method": {"name": "r²SCAN, with Löwdin's projections of the states", "program": "our DFT code", "known_error": "In our tests on 61 crystals, our DFT code and VASP agreed within 0.05 eV on a centre and 1 point on a share nine times in ten, but another choice of orbitals often changes a share by 10 to 60% of itself, and typically moves a centre by 0.1 eV, or by 0.3 for an early metal's d and 0.7 for a metal's p."}, "notes": ["Our DFT code projects the states on free atoms' orbitals, made orthogonal by Löwdin's method, and our own script averages over energy, so counts and shares are approximate.", "A shell's centre is the mean energy of the middle 80% of its filled states, over all its element's atoms, and its marks are the means around their 10% and 90% points. Its count includes its share of the bonds, so a formally empty shell has one too.", "Energies are from the Fermi level, and states are counted down to −12 eV, or −17 for In 5s and In 5p. A shell may have gaps between its marks, so its centre is a mean and needn't be a level. Weight in a distant band can pull a mark far out, and the centre too.", "Densities of states are of both spins, and are converged to about 5%, except beside narrow peaks and in dips. Those at the Fermi level are averaged over about 0.1 eV, so beside a steep edge they take in its tail.", "The rest of the states lies in shells that aren't named, such as most elements' outer s, or in no orbital, as between the atoms. Most metals' empty p shells aren't projected on, so their neighbours' counts and shares take in part of that weight.", "The empty d shell of Ca is projected on for the shares, and not for the counts.", "The d shell of Ca is wide enough to take in part of the neighbours' states, so its weight at the Fermi level can be too high.", "These states are calculated without spin–orbit coupling, which would split In 5p."], "values": {"filled_shells": {"Rh 4d": {"electrons_per_atom": 9.1, "centre_eV": -1.8, "lower_mark_eV": -2.1, "upper_mark_eV": -1.4}, "In 5s": {"electrons_per_atom": 1.7, "centre_eV": -5.38, "lower_mark_eV": -5.9, "upper_mark_eV": -2.1}, "In 5p": {"electrons_per_atom": 3.5, "centre_eV": -1.27, "lower_mark_eV": -2.6, "upper_mark_eV": -0.3}}, "states_at_the_fermi_level_per_eV_per_atom": 0.66, "mean_states_per_eV_per_atom_in_ranges_from_the_fermi_level": {"−1.5 to 0 eV": 0.6, "−0.3 to 0 eV": 0.59, "0 to 0.3 eV": 0.57, "0 to 1.5 eV": 0.85}, "shares_at_the_fermi_level_percent": {"Ca 3d": 49, "In 5p": 13, "Rh 4d": 6, "the rest": 31}, "states_at_the_fermi_level_per_eV_per_atom_of_its_element": {"Ca 3d": 0.44, "Rh 4d": 0.21, "In 5s": 0.034, "In 5p": 0.97}}, "structure": {"cell": {"a": 9.221, "b": 13.779, "c": 6.754, "beta": 124.99}, "sites": [["Ca", "4c", 0.1056, 0, 0.3129], ["Ca", "4c", 0.1546, 0.3708, 0.9034], ["Ca", "4c", 0.2053, 0.643, 0.0184], ["Ca", "4c", 0.2123, 0.75, 0.5156], ["Rh", "2a", 0, 0.1945, 0], ["Rh", "2a", 0, 0.8188, 0], ["In", "2b", 0, 0.5448, 0.5]], "relaxed_in": "r²SCAN", "starting_structure": "a calculated one from the Alexandria database"}, "ground_state": {"method": "r²SCAN", "program": "our DFT code", "energy_above_hull_meV_per_atom": 71, "magnetic_order": "none"}, "notes_on_the_results": {"notes": ["Within 1.5 eV of the Fermi level the density of states, per eV and atom and averaged over about 0.1 eV, is highest (1.27) at +1.35 eV. Within 1.5 eV of the Fermi level it is lowest (0.43) at −0.70 eV."]}, "run_times": {"this_property": ["Our DFT code, r²SCAN single point with density of states, 2 runs (11 atoms, 6×6×6 k-mesh, 11×11×11 k-mesh for the density of states): 2.4 to 2.5 min each on 16 vCPUs (AMD EPYC).", "Of these, the runs added for the analysis of the shells (methods run: r²SCAN) used 39 vCPU-minutes.", "Of these, the runs added for the analysis of the Fermi level (methods run: r²SCAN) used 40 vCPU-minutes.", "A calculation may also rest on runs that weren't added for it."]}}